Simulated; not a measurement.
{"formula": "Hf3TaGa2", "space_group": "Fmm2", "property": "optical response and colour of a metal", "method": {"name": "r²SCAN", "program": "dft", "known_error": "In our tests on 21 metals, its reflectance near 633 nm missed the measured one by 4 percentage points in the median, but by 19 to 28 in copper, TiN and AuAl₂, and in an earlier test by 38 in VN."}, "notes": ["The spectrum is that of independent particles, without local fields or spin–orbit coupling. The free electrons' damping isn't calculated, but taken as 0.1 eV. The transitions between bands are smeared by 0.1 eV, and their lifetimes, which would smooth peaks and dips, are left out.", "A reflectance is a flat surface's at normal incidence, and the colour is that of its mirror reflection in daylight. They and ε are means over polarisations. The film is free-standing and has that mean ε, and the sunlight is AM1.5G. The sphere is far smaller than the wavelength, and a value for a range is a mean over photon energy. The dip is the lowest clear local minimum from 390 to 750 nm, and its place is only rough.", "The lowest plasmon is taken as the first energy at which ε₁ rises through zero with an ε₂ under 2, or under 5 if that zero is sharp. The strongest peak of energy loss can lie far higher. Over 8 eV ε₁ often grazes zero, so the plasmon can be many eV wide, and another zero could have counted. Its energy hasn't been tested against measurement."], "values": {"unscreened_plasma_energy_of_free_electrons_eV": 3.48, "least_unscreened_plasma_energy_over_polarisations_eV": 3.08, "polarisation_of_plasmon_and_onset": "along a", "lowest_plasmon_eV": 17.4, "interband_onset_eV": null, "reflectance_percent": {"450 nm": 48, "550 nm": 46, "633 nm": 48, "650 nm": 49}, "permittivity_at_633_nm": {"ε1": 3.2, "ε2": 16}, "dip_in_reflectance": {"wavelength_nm": 510, "reflectance_percent": 44}, "interband_ε2": {"0.5 eV": 52, "0.75 eV": 35, "1 eV": 27, "1.25 eV": 23, "1.5 eV": 18, "2 eV": 16, "3 eV": 16, "5 eV": 8.2}, "colour_CIELAB": {"L*": 74, "a*": 4, "b*": -1, "C*": 4}, "sunlight_absorbed_by_an_opaque_piece_percent": 46, "daylight_through_a_10_nm_film_percent": 29, "width_of_hyperbolic_range_eV": 0.0, "absorption_of_a_small_sphere_in_water_um2_per_um3": {"400 to 700 nm": 14, "700 to 1350 nm": 6.0}, "mean_interband_ε2_from_800_to_2500_nm": 29}, "structure": {"cell": {"a": 5.202, "b": 9.236, "c": 9.361}, "sites": [["Hf", "4a", 0, 0, 0], ["Hf", "8c", 0, 0.1554, 0.3471], ["Ta", "4a", 0, 0, 0.6959], ["Ga", "8b", 0.25, 0.25, 0.0999]], "relaxed_in": "r²SCAN", "starting_structure": "a calculated one from the Open Quantum Materials Database"}, "ground_state": {"method": "r²SCAN", "program": "dft", "energy_above_hull_meV_per_atom": 19, "magnetic_order": "none"}, "notes_on_the_results": {"notes": ["The free electrons' plasma energy is 3.48 eV (4.1 along a, 3.1 along b and 3.2 along c). The plasmon is given for light polarised along a, where the crystal conducts best. That polarisation's ε₁ first rises through zero at 2.25 eV, but with an ε₂ of 11 that is too damped to count as a plasmon. The lowest zero that is sharp, or has little loss, is the plasmon at 17.40 eV.", "Up to 8 eV, the mean ε₂ of the transitions between bands has a local peak of 11 at 6.8 eV. For light polarised along a, the ε₂ of the transitions between bands is already over 1 at 0.3 eV, the lowest energy that is looked at, so no onset is given. A clear window, in which it stays under 1 just above the plasmon, is looked for only where the plasmon lies under 5 eV.", "At 633 nm, by axis, ε is −1.6 + 13i along a, 7.2 + 21i along b and 4.0 + 15i along c. Depending on the polarisation, it reflects 49% along a, 50% along b and 46% along c, a contrast of 5 points by the unrounded values.", "The absorption of a small sphere of it in water has no strong, clear peak between 0.5 and 5 eV, but rises to 41 μm² per μm³ by 5 eV. The sphere's plasmon needs ε₁ near −3.5 and a small ε₂.", "From 0.65 eV to 2.25 eV, ε₁ is negative for one polarisation and positive for another, and that is the widest of several such stretches. But to count as hyperbolic it has to be larger in size than ε₂ in both, and no such range is 0.05 eV wide. Within that stretch it comes nearest at 1.20 eV, where ε is −16 + 28i along a, 11 + 22i along b and −2.2 + 26i along c."]}, "run_times": {"this_property": ["r²SCAN single point with independent-particle optics (6 atoms, 640 k-points, 320-point k-mesh for the optics, 113 bands, k·p interpolation between the k-points): 95 s on 4 vCPUs (AMD EPYC)."]}}